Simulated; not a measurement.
{"formula": "Tl2SiF6", "space_group": "Fm-3m", "property": "phonon spectrum", "method": {"name": "harmonic phonons by finite displacements in r²SCAN", "program": "The DFT code for the forces and phonopy 4.13 for the interpolation, with our own scripts for the force constants and sums", "known_error": "In our tests of r²SCAN on insulators without moments, the highest optical frequency at Γ, without any longitudinal shift, was typically 1.3% from the measured one (91 crystals) and the entropy at 298 K 1.2% (62), with nine in ten within about 6 and 4%, but one soft polar mode was 30% too low."}, "notes": ["The force constants are from frozen waves at 8 distinct wavevectors, on a superlattice that is at least 23 Å across.", "The LO–TO splitting is from Born charges and ε∞ found by perturbation theory with r²SCAN.", "The optical frequencies at Γ are without the shift of the longitudinal modes.", "The sums over the modes are given whether or not the crystal survives to each temperature, and leave out anharmonicity and thermal expansion.", "An instability between the calculated wavevectors could be missed, as could a weak one to a uniform strain.", "The Debye temperature is that of a Debye spectrum with the same mean frequency, and can lie far from the usual one, which rests on the sound waves.", "The dispersion's lines are in the reciprocal axes of the conventional cell, and run from Γ up to the wave that doubles the primitive cell. At ζ = 0 the longitudinal modes have their shift for that direction.", "The vibrations are calculated without spin–orbit coupling, which can shift them with such heavy atoms.", "The remaining notes are on the crystal's structure and ground state.", "Without spin–orbit coupling, the gap in r²SCAN of a halide of Tl or Pb is typically about 10% too narrow.", "With spin–orbit coupling a gap in r²SCAN is usually too narrow, so it needn't be nearer the real one than the gap without."], "structure": {"cell": {"a": 8.442}, "sites": [["Tl", "8c", 0.25, 0.25, 0.25], ["Si", "4a", 0, 0, 0], ["F", "24e", 0.2013, 0, 0]], "relaxed_in": "r²SCAN", "starting_structure": "a calculated one from the Materials Project"}, "values": {"has_imaginary_modes": false, "highest_frequency_cm-1": 765, "optical_frequencies_at_gamma_cm-1": [46, 46, 46, 67, 67, 67, 70, 70, 70, 259, 259, 259, 380, 380, 380, 459, 459, 459, 467, 467, 638, 713, 713, 713], "highest_longitudinal_frequency_at_gamma_cm-1": 765, "frequencies_at_zone_boundary_cm-1": {"L": [26, 26, 42, 42, 47, 64, 69, 69, 73, 73, 73, 104, 258, 259, 259, 384, 384, 400, 460, 460, 471, 471, 473, 638, 705, 705, 749], "X": [30, 32, 32, 41, 41, 71, 72, 72, 73, 73, 75, 111, 257, 257, 261, 387, 387, 401, 460, 460, 466, 478, 482, 638, 707, 707, 744]}, "dispersion_cm-1": {"(ζ, 0, 0)": {"ζ = 0": [0, 0, 0, 46, 46, 46, 67, 67, 70, 70, 70, 131, 259, 259, 259, 380, 380, 380, 459, 459, 467, 467, 477, 638, 713, 713, 764], "ζ = 1/2": [19, 19, 40, 45, 46, 46, 66, 66, 73, 75, 75, 124, 258, 258, 260, 384, 384, 391, 459, 459, 467, 472, 479, 638, 710, 710, 756], "ζ = 1": [30, 32, 32, 41, 41, 71, 72, 72, 73, 73, 75, 111, 257, 257, 261, 387, 387, 401, 460, 460, 466, 478, 482, 638, 707, 707, 744]}, "(ζ, ζ, 0)": {"ζ = 0": [0, 0, 0, 46, 46, 46, 67, 67, 70, 70, 70, 131, 259, 259, 259, 380, 380, 380, 459, 459, 467, 467, 477, 638, 713, 713, 764], "ζ = 1/2": [27, 28, 40, 41, 51, 55, 65, 73, 73, 77, 78, 105, 258, 258, 259, 385, 390, 393, 459, 464, 471, 471, 473, 638, 705, 716, 741], "ζ = 1": [30, 32, 32, 41, 41, 71, 72, 72, 73, 73, 75, 111, 257, 257, 261, 387, 387, 401, 460, 460, 466, 478, 482, 638, 707, 707, 744]}, "(ζ, ζ, ζ)": {"ζ = 0": [0, 0, 0, 46, 46, 46, 67, 67, 70, 70, 70, 131, 259, 259, 259, 380, 380, 380, 459, 459, 467, 467, 477, 638, 713, 713, 764], "ζ = 1/4": [17, 17, 39, 45, 45, 47, 65, 65, 71, 74, 74, 120, 258, 259, 259, 382, 382, 390, 459, 459, 469, 469, 475, 638, 709, 709, 757], "ζ = 1/2": [26, 26, 42, 42, 47, 64, 69, 69, 73, 73, 73, 104, 258, 259, 259, 384, 384, 400, 460, 460, 471, 471, 473, 638, 705, 705, 749]}}, "density_of_states": {"bin_width_cm-1": 40, "percent_of_modes": [11, 29, 4, 0, 0, 0, 11, 0, 0, 11, 0, 18, 0, 0, 0, 4, 0, 7, 4, 0]}, "mean_frequency_cm-1": 289, "mean_frequency_by_element_cm-1": {"Tl": 44, "Si": 547, "F": 327}, "debye_temperature_of_the_mean_frequency_K": 554, "widest_gap_cm-1": 156, "branch_groups": [{"branches": 12, "range_cm-1": [0, 131], "kinetic_energy_percent": {"Tl": 50, "F": 45}}, {"branches": 3, "range_cm-1": [257, 261], "kinetic_energy_percent": {"F": 100}}, {"branches": 3, "range_cm-1": [380, 401], "kinetic_energy_percent": {"F": 100}}, {"branches": 5, "range_cm-1": [459, 482], "kinetic_energy_percent": {"F": 90, "Si": 10}}, {"branches": 1, "range_cm-1": [638, 638], "kinetic_energy_percent": {"F": 100}}, {"branches": 3, "range_cm-1": [705, 765], "kinetic_energy_percent": {"Si": 63, "F": 37}}], "zero_point_energy_meV_per_atom": 53.7, "vibrational_free_energy_meV_per_atom": {"50 K": 52, "100 K": 46, "200 K": 26, "298 K": -3, "600 K": -130, "1000 K": -354}, "vibrational_entropy_J_per_K_mol_atoms": {"50 K": 7.6, "100 K": 14.7, "200 K": 24.6, "298 K": 32.0, "600 K": 47.5, "1000 K": 59.7}, "isochoric_heat_capacity_J_per_K_mol_atoms": {"50 K": 8.7, "100 K": 11.9, "200 K": 17.1, "298 K": 20.1, "600 K": 23.4, "1000 K": 24.4}, "isochoric_specific_heat_at_298_K_J_per_g_K": 0.329, "mean_on_site_force_constant_N_per_m": {"Tl": 29, "Si": 603, "F": 165}, "rms_displacement_along_one_axis_at_298_K_Å": {"Tl": 0.178, "Si": 0.154, "F": 0.191}, "rms_displacement_along_one_axis_at_0_K_Å": {"Tl": 0.047, "Si": 0.052, "F": 0.074}}, "measured": ["Measured: highest zone-centre phonon 690 cm⁻¹ (powder, ATR infrared spectroscopy)."], "ground_state": {"method": "r²SCAN", "program": "dft", "energy_above_hull_meV_per_atom": 0, "magnetic_order": "none"}, "notes_on_the_results": {"notes": ["The zone's boundary is listed only where a wave doubles the cell. The softest mode there has 76% of its kinetic energy on Tl and 19% on F, and moves the atoms mostly across the wavevector."]}, "run_times": {"this_property": ["r²SCAN single point, 12 runs: from 7 s (9 atoms, 4×4×4 k-mesh) to 21 s (18 atoms, 32 k-points) on 4 vCPUs (AMD EPYC), summing to 2.9 min.", "r²SCAN single point, 24 runs (36 atoms, 16 k-points): 8 to 15 s each on 16 vCPUs (AMD EPYC), summing to 4.8 min.", "r²SCAN DFPT permittivity and Born charges with their ground state (9 atoms, 4×4×4 k-mesh, further k-points of its own for the field's response): 14 s on 4 vCPUs (AMD EPYC).", "phonopy, phonon spectrum and thermal properties from given force constants (9 atoms): 3 s on 4 vCPUs (AMD EPYC).", "phonopy, phonon density of states from given force constants (9 atoms): 3 s on 4 vCPUs (AMD EPYC).", "phonopy, phonon dispersion from given force constants (9 atoms): 2 s on 4 vCPUs (AMD EPYC).", "Together these used 90 vCPU-minutes."]}}